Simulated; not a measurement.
{"formula": "Co2Al5", "space_group": "P6_3/mmc", "property": "sound speeds, the Debye temperature, and rough estimates of the thermal conductivity", "method": {"name": "Christoffel's equation for sound, starting from the crystal as relaxed in revTPSS", "program": "VASP 6.6.1", "run_in": "revTPSS", "by_quantity": ["Debye temperature, longitudinal speed of sound, transverse speed of sound: revTPSS, from the elastic constants"], "in_general": "The elastic constants, from strained cells in the ground state's own method, give the speeds and the Debye temperature. Cahill's model gives the conductivity of a glass, and Slack's formula a rough one for the crystal, with no scattering calculated and the anharmonicity guessed from Poisson's ratio. In our test on 51 measured crystals, with r²SCAN's elastic constants, Slack's was typically off by a factor of 2.6, either way. The ground state's own program gives the stresses. Our own scripts fit the elastic constants to them, and apply the published formulas."}, "values": {"longitudinal_sound_speed_of_a_polycrystal_in_km/s": 7.69, "shear_sound_speed_of_a_polycrystal_in_km/s": 4.55, "Debye_mean_of_the_sound_speeds_in_km/s": 5.04, "highest_sound_speed_in_any_direction_in_km/s": 7.99, "lowest_sound_speed_in_any_direction_in_km/s": 4.18, "acoustic_impedance_of_a_polycrystal_in_MRayl": 34.3, "Debye_temperature_from_the_elastic_constants_in_K": 631, "least_lattice_thermal_conductivity_at_300_K_by_Cahill's_model_in_W/(m_K)": 1.29, "lattice_thermal_conductivity_at_300_K_by_Slack's_formula_in_W/(m_K)": null}, "structure": {"cell": {"a": 7.6, "c": 7.522}, "sites": [["Co", "2c", "1/3", "2/3", 0.25], ["Co", "6h", 0.8741, 0.7482, 0.25], ["Al", "2a", 0, 0, 0], ["Al", "6h", 0.5328, 0.0656, 0.25], ["Al", "12k", 0.1944, 0.3888, 0.06]], "relaxed_in": "revTPSS", "starting_structure": "a measured one from the Crystallography Open Database"}, "notes_on_the_results": {"notes": ["Sound, from the elastic constants by VASP's revTPSS: in a polycrystal 7.69 km/s lengthwise and 4.55 in shear, from a bulk modulus of 140 GPa, a shear modulus of 92.6 GPa and a density of 4.46 g/cm³. Its acoustic impedance is 34.3 MRayl.", "The three waves' speeds in km/s are 7.47, 4.83 and 4.18 along a; 7.99, 4.83 and 4.83 along c. Over all directions they range from 4.18 to 7.99.", "Debye temperature: 631 K, from a mean speed of 5.04 km/s, which is over the single crystal's directions and weights the slowest waves most.", "Cahill's model gives 1.29 W/(m K) at 300 K for the conductivity that its lattice would have as a glass, which is roughly the least that it could have.", "In revTPSS it is a metal, whose electrons carry and scatter heat, so Slack's estimate is left out."]}, "run_times": {"this_calculation": ["The learned potential PET-OMat, finite-difference Hessian to precondition DFT's relaxation, 4 runs (28 atoms): 10 to 13 s each on 4 vCPUs (AMD EPYC), summing to 44 s.", "VASP, revTPSS relaxation in a fixed cell for the elastic constants, 2 runs (28 atoms, 8×8×8 k-mesh): 33 min (2 steps) and 49 min (4 steps) on 16 vCPUs (AMD EPYC).", "VASP, revTPSS relaxation in a fixed cell for the elastic constants, 2 runs (28 atoms, 8×8×8 k-mesh): 64 min (5 steps) and 77 min (3 steps) on 32 vCPUs (AMD EPYC).", "Together these used 97 vCPU-hours."]}}